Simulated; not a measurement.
{"fragment": "O", "formula": "O", "covered_by": "O*, 15 in the cell, or 14.0 a nm²", "face": "RuAl(100)", "about": "Part of a network of reactions for the thermal atomic layer deposition of RuAl on itself. The slab was cut from the crystal at rev-vdW-DF2's lattice (a = 2.993 Å), and is 8.8 Å thick, with its lowest 57% of atoms held and Al outermost. In rev-vdW-DF2 it had the lowest surface energy of 8 endings of 5 low-index faces that aren't polar, each in its smallest cell, at chemical potentials midway between those of the film's equilibria with its two neighbouring solids. In rev-vdW-DF2's tests of this slab with Cl, CO and an adatom, a finer k-mesh than the energies' moved an energy of adsorption by up to 0.02 eV (0.9%), a wider cell (where the site was the same) by 0.02 eV (0.9%), and more held layers by 0.02 eV (1.2%), where the percentages are of those energies' mean size.", "method": "Plane-wave PAW DFT in our DFT code. rev-vdW-DF2 made the structures and vibrations, from starts that learned potentials proposed, and r²SCAN+rVV10, optB88-vdW and RPBE are single points on those structures. optB88-vdW is close kin to rev-vdW-DF2, so their agreement shows little. RPBE has no dispersion, so it binds large fragments too weakly, to the slab and to each other. A star marks what is adsorbed. Energies are electronic, with no zero-point energy unless they say so. PET-MAD ran with D3 dispersion. The slab is Al48Ru36, with its lowest 48 atoms held, in a cell of 1.07 nm² by 25 Å, with a dipole correction. Its k-mesh is 2×2 shifted for structures and 3×3 for energies, which are extrapolated from a Gaussian smearing of 0.2 eV. Each energy had a search for lower electronic states. rev-vdW-DF2's also tested for a magnet, and the other methods have spin only where it found one. In a bond or a structure the slab's atoms are marked (s) and the layer's (l), and z is from the slab's highest atom under the layer alone. Atoms count as bonded within 1.22 times the sum of their covalent radii plus 0.1 Å, and hollows of different stacking aren't told apart. Wavenumbers are with the slab held still, so by the reduced mass the stretch of a bond to one of its atoms is too low, by up to about half where that atom is much the lighter. The layer is held still too, so the stretch of a heavy atom's bond to one of its light atoms can be several times too low. The layer's copies are spectators, and whatever the equation names is added to them. Every structure has that same count, which stay whole on the slab but are arranged anew, and its energy is taken against the layer alone, as its own search arranged it, which needn't be the lowest way. What is added can squeeze the spectators into the rest of a small cell, which can cost more than on a wide face at this coverage. Only a metal atom that is added, bare or in a complex, may bond to spectators, and not if one of its ligands is their like. Any other bond to one counts as another species, and so as another step. Whether such a layer would form, or last at a process's temperature, isn't tested here.", "the_layer_alone_in_rev-vdW-DF2": {"copies_by_their_bonds": {"O to 3 Al and 1 Ru": 6, "O to 3 Al": 5, "O to 2 Al and 1 Ru": 2, "O to 2 Al": 2}, "it_rebuilds_the_face": "It moves atoms of the slab by up to about 1.7 Å."}, "known_errors": ["Against 9 binding energies of H, O and small molecules on Ru, Rh and Ir, derived from measurements, the mean absolute error was 0.33 eV (29% of the mean size) in rev-vdW-DF2, 0.49 (43%) in r²SCAN+rVV10, 0.33 (29%) in optB88-vdW and 0.29 (25%) in RPBE. In rev-vdW-DF2, all of them were too strong. RPBE's error is mostly that of NH₃ and two alkanes, which it binds too weakly or not at all. In rev-vdW-DF2, 7 differences between them of over 0.2 eV (0.61 on average) were 25% off, and 100% had the right sign. So rev-vdW-DF2 missed our pass mark (0.2 eV and 25%, with differences under 50% off and 85% right in sign). Trends between faces are barely tested. No measured case had a halogen, a precursor or a large ligand, or was on Mo or a compound.", "That check is of clean faces. Among spectators only two values were checked, water's binding among O on Ru and CO's barrier to burning among O on Rh (with 0.44 of a layer, against the measured 0.5), and the mean absolute error was 0.18 eV (20% of the mean size) in rev-vdW-DF2, 0.33 (37%) in r²SCAN+rVV10, 0.18 (21%) in optB88-vdW and 0.27 (30%) in RPBE. These are too few for a pass.", "A lower arrangement may exist. A fragment that is no step's reactant has seldom had such a start.", "Of 161 random states and tops on covered faces, a search twice as long from another seed found one lower by over 0.1 eV for 29 (18%), by 1.12 eV at most, and only a higher one for 25. It found one for 1 of the 2 that had none.", "In 14 random cases with no spin in the narrower cells, VASP's r²SCAN+rVV10 gave the saddles' heights over their two ends within 0.008 eV of this program's on average (1.0% of their mean size), and 0.04 eV at worst."], "search": "The learned potential PET-MAD relaxed 56 starts, and then 32 changes to the lowest. Some were set aside, as two spectators came within bonding distance (8 starts); it bonded to a spectator (3 starts); one of the slab's atoms left its site (1 start). Another learned potential relaxed the lowest again. DFT relaxed 3 of the proposed structures.", "reaction": "H2O(g) → O* + H2(g)", "its_energy_eV": {"clean": {"rev-vdW-DF2": -1.11, "r²SCAN+rVV10": -0.95, "optB88-vdW": -1.3, "RPBE": -0.82}}, "in_rev-vdW-DF2": {"bonded": "O to 3 Al and 1 Ru", "bonded_on_the_clean_face": "O to 2 Al", "bonds_to_the_slab_Å": {"O1–Al(s)": [1.88, 1.89, 1.89], "O1–Ru(s)": [2.29]}, "bader_charge_e": -1.61, "work_function_eV": {"the_layer_alone": 4.85, "with_it": 4.81}, "wavenumbers_cm-1": "358 464 574", "to_the_nearest_spectators_Å": ["O1–O(l) 2.52", "O1–O(l) 2.69", "O1–O(l) 2.74"], "structure_Å": "O1 0.00 0.00 -0.30; Ru(s) 0.05 0.28 -2.57; Al(s) -1.82 -0.21 -0.72; Al(s) 0.45 -1.79 -0.71; Al(s) 0.91 1.65 -0.27; O(l) -1.36 -2.12 -0.30; O(l) 2.27 -1.45 -0.30; O(l) -0.15 2.53 0.74"}, "notes_on_the_results": {"doubts": ["O*, with the layer, moves an atom of the slab by about 2.03 Å, so it doesn't simply lie on the face as that was cut."]}, "run_times": ["a search for a fragment's layers with the learned potential PET-MAD (109 atoms): 3,048 s on 16 vCPUs (AMD EPYC).", "anneals by molecular dynamics, and relaxations with a learned potential, and not DFT (99 atoms): 105 s on one shared H100.", "relaxations with a learned potential, and not DFT, 2 runs (99 to 100 atoms): 1 s each on one shared H100.", "rev-vdW-DF2 relaxation of a slab in our DFT code, 8 runs (99 to 100 atoms): 47 to 201 s each on 16 vCPUs (AMD EPYC, Intel Xeon).", "rev-vdW-DF2 single point on a slab in our DFT code, with a search for lower electronic states, 5 runs (99 to 100 atoms): 19 to 547 s each on 16 vCPUs (AMD EPYC, Intel Xeon).", "a search for a fragment's poses with the learned potential PET-MAD (85 atoms): 59 s on 16 vCPUs (AMD EPYC).", "a search for a fragment's poses among spectators with the learned potential PET-MAD (100 atoms): 460 s on 16 vCPUs (AMD EPYC).", "r²SCAN+rVV10 single point on a slab in our DFT code, with a search for lower electronic states, 3 runs (99 to 100 atoms): 102 to 254 s each on 16 vCPUs (AMD EPYC, Intel Xeon).", "optB88-vdW single point on a slab in our DFT code, with a search for lower electronic states, 3 runs (99 to 100 atoms): 38 to 60 s each on 16 vCPUs (AMD EPYC).", "RPBE single point on a slab in our DFT code, with a search for lower electronic states, 3 runs (99 to 100 atoms): 28 to 142 s each on 16 vCPUs (AMD EPYC, Intel Xeon).", "rev-vdW-DF2 force constants of an adsorbate by finite differences in our DFT code (100 atoms): 96 s on 16 vCPUs (AMD EPYC)."]}